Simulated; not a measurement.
{"material": "amorphous SiO₂/largely crystalline HfO₂ with an oxide layer of 50% Be and 50% Tm", "family": "dipole layers between amorphous silica and largely crystalline hafnia", "design": {"dopant": "Be", "codopant": "Tm", "share": 50}, "added_cations_1e14_per_cm2": {"Be": 3.63, "Tm": 3.63}, "method": "Learned potentials made this structure. NEP89 quenched the two films, and PET-MAD relaxed them, and then, with every mass set to 25 u, melted the middle of the stack at 5000 K, held it at 3200 K for 4.5 ps, cooled it to 1400 K in 9 ps and then to 100 K, and relaxed it. r²SCAN in our DFT code at 500 eV (PAW, Γ point, dipole correction) then relaxed it for up to 12 steps, towards 0.12 eV/Å. Atoms tagged 0 stayed where the potentials put them, and those tagged 2 moved as one body. The undoped stacks' and crystalline oxides' values were calculated beforehand in our DFT code, with the same PAW files. A threshold shift is the vacuum step of a blank, which is the same stack with a layer of HfO₂, less this stack's. The learned potential is poor for open 4f shells, so it melted Lu in place of Tm, and only the DFT relaxation tells the two apart. There Tm is trivalent, with its 4f electrons held in the core, so their levels are left out of the gap.", "check_against_measurements": "This method missed its check: for six elements, differences between mean shifts were 0.32 V off, where 0.25 was allowed and predicting no change gives 0.44. That supports a large change's direction, and not its size. The other quantities are unchecked. No measured shift was compared for Be. No measured shift was compared for Tm.", "limits": "There is no silicon channel, gate metal or fixed charge, and the layer was put at the interface by hand. The potentials have no explicit long-range electrostatics. PET-MAD's energies favour large dipoles more than r²SCAN's do, so it probably exaggerates differences between layers. The slab's free faces can set its gap. The melt's height is fixed by an assumed volume for each oxide, which the added thickness mostly repeats.", "note": "This is one small glass. Its step scatters from glass to glass by 0.6 to 1.2 V, depending on the layer, so only the mean of many is a prediction. A state's shares are as our DFT code divides it among the atoms, and another division would give other shares.", "caution": "Some of these results are doubtful; see the notes after them.", "zero_of_the_shifts": "The blank only adds HfO₂ to HfO₂, which should shift nothing, yet its vacuum step lies 0.26 ± 0.05 V from that of the stack with no layer, for an unknown cause. So the zero of these shifts is unsure by about that much, and those from the blank were mostly more negative than the measured ones. This layer's mean shift is negative from the blank and positive from the stack with no layer, so the calculation doesn't show which way it moves a threshold.", "threshold_shift_of_all_cells_V": {"mean": -0.06, "standard_error": 0.083, "cells": 127, "mean_from_the_stack_with_no_layer": 0.203}, "r2SCAN": {"vacuum_step_hafnia_less_silica_eV": -1.439, "slab_gap_eV": 3.727, "highest_filled_state_shares": {"Si": 0.01, "O": 0.95, "Hf": 0.02, "Tm": 0.01, "Be": 0.01}, "lowest_empty_state_shares": {"Si": 0.0, "O": 0.39, "Hf": 0.61, "Tm": 0.0, "Be": 0.0}, "threshold_shift_V": -0.393, "largest_force_left_eV_per_angstrom": 0.054, "dopants": {"Be": {"effective_coordination_number": 3.27, "oxygen_bond_angstrom": 1.585, "share_of_its_oxygens_on_Si": 0.62, "share_of_its_oxygens_on_Hf": 0.31}, "Tm": {"effective_coordination_number": 4.64, "oxygen_bond_angstrom": 2.184, "share_of_its_oxygens_on_Si": 0.74, "share_of_its_oxygens_on_Hf": 0.26}}, "Si_O_Si_bridges": 38, "oxygens_on_one_Si": 20, "O_O_bonds": 0}, "structure_from_the_learned_potentials": {"cell_angstrom": [10.5, 10.5, 29.0], "elements": "Si O O O O Si O Si O O O O O O O O Si O O O O Si Si O Si Si Si Si O O O O O O O O O Si O O O Si Si O O O Si O Si Si Si Si O O Si O O O O O O O Si Si O O Si Si O Si O O Hf O O O Hf O O Hf O Hf Hf Hf O O O Hf Hf Hf O O O O O O O O O O O Hf O Hf Hf O O O Hf Hf O Hf O Hf O O O O O Hf Hf O O O O O Hf O O O O Hf Hf O Hf O O O O O O O Hf Hf Tm O O Tm O O Tm Be O Tm O O O Be O O Be Be", "tags": "111110011001101000000000011101110111111111001001100110110110101100000001212111111121211212121212122122221121111111212222212221112212211122221222111111111111111111", "positions_angstrom": [[1.551, 8.896, 13.262], [4.225, 4.682, 11.258], [9.549, 0.733, 11.952], [2.354, 7.671, 12.598], [2.962, 2.105, 11.363], [8.188, 0.898, 7.112], [1.486, 5.811, 5.463], [2.75, 0.476, 11.387], [10.366, 5.919, 16.247], [5.612, 6.841, 7.46], [10.018, 4.666, 8.722], [6.309, 5.621, 9.598], [8.699, 3.784, 16.465], [2.063, 1.444, 8.083], [8.95, 9.107, 10.54], [3.98, 1.221, 6.134], [5.26, 0.381, 6.705], [0.76, 6.857, 7.778], [5.217, 0.581, 8.306], [10.128, 4.132, 6.216], [8.543, 2.496, 7.439], [6.962, 6.324, 8.258], [1.515, 7.2, 6.372], [6.756, 0.891, 6.3], [4.861, 9.972, 9.414], [10.268, 3.818, 13.343], [9.577, 2.041, 11.001], [6.971, 2.927, 11.788], [9.312, 0.175, 6.138], [9.844, 2.53, 14.194], [6.796, 4.583, 11.964], [1.16, 4.604, 13.32], [3.102, 7.544, 6.586], [0.01, 8.932, 12.694], [5.193, 5.266, 15.334], [2.342, 10.306, 12.78], [6.303, 9.44, 10.082], [8.698, 0.228, 16.462], [1.696, 10.495, 10.266], [10.355, 1.671, 9.615], [5.695, 6.848, 12.006], [4.24, 3.037, 11.794], [1.259, 4.335, 6.177], [4.125, 8.691, 8.721], [1.507, 5.715, 10.065], [7.865, 5.227, 7.393], [2.407, 1.551, 6.453], [7.822, 9.338, 12.857], [9.1, 5.123, 15.648], [0.943, 5.465, 8.6], [9.067, 4.085, 7.472], [7.8, 9.157, 9.427], [5.579, 2.441, 11.084], [0.387, 9.993, 8.002], [9.196, 9.636, 12.082], [7.181, 2.422, 13.306], [1.448, 0.438, 5.757], [8.036, 2.454, 10.676], [4.48, 3.086, 13.342], [7.754, 7.709, 8.691], [10.116, 3.362, 11.755], [8.077, 10.421, 8.457], [5.731, 5.526, 11.107], [5.157, 4.018, 16.358], [0.643, 8.482, 5.82], [5.111, 9.277, 6.381], [0.287, 9.986, 6.379], [4.492, 8.036, 7.264], [2.027, 2.975, 5.719], [0.948, 0.635, 9.004], [1.867, 4.512, 7.68], [5.413, 2.59, 15.649], [8.558, 9.758, 21.998], [0.484, 6.4, 19.358], [4.677, 9.751, 23.484], [6.497, 1.44, 17.884], [10.33, 1.0, 19.355], [3.957, 9.58, 16.427], [3.677, 9.696, 19.814], [1.488, 6.363, 17.287], [7.819, 6.181, 15.822], [4.765, 7.808, 19.368], [0.723, 0.996, 23.095], [2.602, 9.849, 18.074], [7.443, 1.009, 21.715], [8.404, 7.812, 18.623], [8.87, 9.911, 19.768], [5.974, 1.004, 23.109], [7.353, 6.32, 17.88], [3.315, 6.242, 22.004], [7.841, 1.083, 15.39], [1.868, 9.744, 23.523], [6.164, 9.553, 19.339], [4.677, 6.246, 23.486], [6.198, 6.194, 19.595], [1.869, 6.241, 23.523], [9.159, 1.286, 17.683], [7.122, 6.258, 23.537], [1.872, 2.743, 23.522], [3.666, 6.108, 19.922], [4.727, 4.502, 21.521], [0.725, 7.995, 23.1], [4.723, 0.999, 21.523], [0.724, 4.494, 23.099], [2.452, 2.665, 18.281], [0.993, 2.66, 19.746], [4.68, 2.754, 23.478], [6.242, 2.912, 19.776], [7.802, 2.931, 18.144], [10.248, 8.274, 19.33], [1.364, 1.019, 17.798], [5.32, 0.959, 19.453], [3.947, 3.966, 17.491], [10.422, 4.422, 19.469], [9.97, 1.008, 21.511], [3.62, 2.872, 19.9], [9.974, 8.003, 21.516], [4.727, 7.994, 21.526], [9.927, 9.758, 23.469], [5.974, 4.504, 23.111], [8.56, 6.258, 22.004], [1.002, 9.802, 19.611], [7.445, 8.006, 21.718], [7.123, 2.755, 23.531], [7.12, 9.755, 23.528], [0.752, 8.397, 17.418], [4.996, 4.48, 19.441], [3.892, 1.072, 18.024], [2.196, 0.994, 21.707], [9.928, 6.252, 23.477], [8.621, 4.966, 18.804], [8.558, 2.758, 22.0], [3.313, 9.745, 22.006], [3.138, 7.788, 18.055], [4.238, 7.638, 16.012], [2.762, 6.36, 15.853], [9.972, 4.506, 21.515], [2.201, 7.993, 21.714], [7.445, 4.511, 21.72], [2.197, 4.494, 21.709], [8.986, 2.685, 19.818], [9.931, 2.754, 23.471], [5.976, 8.001, 23.113], [3.313, 2.746, 22.001], [5.765, 9.33, 12.796], [1.338, 4.387, 17.951], [5.389, 0.504, 13.989], [2.22, 5.737, 11.965], [1.567, 8.797, 14.866], [9.916, 9.994, 15.806], [6.559, 6.102, 14.005], [7.623, 9.353, 18.681], [4.186, 10.33, 10.866], [5.727, 0.406, 16.137], [7.566, 9.749, 17.113], [5.628, 7.368, 17.445], [9.122, 4.949, 13.993], [0.504, 9.016, 15.929], [6.3, 4.393, 17.559], [5.521, 7.942, 14.449], [5.481, 2.114, 14.05], [8.401, 2.019, 14.303]]}, "structure_after_r2SCAN": {"cell_angstrom": [10.5, 10.5, 29.0], "elements": "Si O O O O Si O Si O O O O O O O O Si O O O O Si Si O Si Si Si Si O O O O O O O O O Si O O O Si Si O O O Si O Si Si Si Si O O Si O O O O O O O Si Si O O Si Si O Si O O Hf O O O Hf O O Hf O Hf Hf Hf O O O Hf Hf Hf O O O O O O O O O O O Hf O Hf Hf O O O Hf Hf O Hf O Hf O O O O O Hf Hf O O O O O Hf O O O O Hf Hf O Hf O O O O O O O Hf Hf Tm O O Tm O O Tm Be O Tm O O O Be O O Be Be", "tags": "111110011001101000000000011101110111111111001001100110110110101100000001212111111121211212121212122122221121111111212222212221112212211122221222111111111111111111", "positions_angstrom": [[1.686, 8.958, 13.129], [4.282, 4.693, 11.209], [9.496, 0.743, 11.865], [2.523, 7.83, 12.349], [2.997, 2.16, 11.253], [8.188, 0.898, 7.112], [1.486, 5.811, 5.463], [2.774, 0.543, 11.351], [10.718, 5.87, 15.942], [5.612, 6.841, 7.46], [10.018, 4.666, 8.722], [6.317, 5.57, 9.549], [8.993, 3.793, 16.234], [2.063, 1.444, 8.083], [9.019, 9.089, 10.472], [3.98, 1.221, 6.134], [5.26, 0.381, 6.705], [0.76, 6.857, 7.778], [5.217, 0.581, 8.306], [10.128, 4.132, 6.216], [8.543, 2.496, 7.439], [6.962, 6.324, 8.258], [1.515, 7.2, 6.372], [6.756, 0.891, 6.3], [4.861, 9.972, 9.414], [10.422, 3.801, 13.151], [9.583, 2.047, 10.902], [7.024, 2.959, 11.668], [9.312, 0.175, 6.138], [9.998, 2.519, 13.994], [6.858, 4.609, 11.897], [1.332, 4.547, 13.177], [3.102, 7.544, 6.586], [0.132, 8.978, 12.592], [5.593, 5.255, 15.105], [2.385, 10.436, 12.77], [6.319, 9.44, 10.088], [8.992, 0.2, 16.232], [1.696, 10.522, 10.275], [10.331, 1.66, 9.524], [5.757, 6.881, 11.891], [4.287, 3.045, 11.717], [1.259, 4.335, 6.177], [4.125, 8.691, 8.721], [1.554, 5.722, 10.04], [7.865, 5.227, 7.393], [2.407, 1.551, 6.453], [7.93, 9.207, 12.781], [9.391, 5.13, 15.426], [0.943, 5.465, 8.6], [9.067, 4.085, 7.472], [7.823, 9.154, 9.414], [5.625, 2.485, 10.972], [0.387, 9.993, 8.002], [9.275, 9.62, 12.009], [7.302, 2.42, 13.155], [1.448, 0.438, 5.757], [8.073, 2.517, 10.538], [4.549, 3.02, 13.258], [7.754, 7.709, 8.691], [10.214, 3.36, 11.582], [8.077, 10.421, 8.457], [5.765, 5.53, 11.056], [5.512, 4.016, 16.138], [0.643, 8.482, 5.82], [5.111, 9.277, 6.381], [0.287, 9.986, 6.379], [4.492, 8.036, 7.264], [2.027, 2.975, 5.719], [0.948, 0.635, 9.004], [1.867, 4.512, 7.68], [5.716, 2.571, 15.466], [8.995, 9.719, 21.752], [0.863, 6.348, 19.116], [5.114, 9.712, 23.238], [6.852, 1.422, 17.656], [10.715, 0.967, 19.091], [4.247, 9.511, 16.191], [4.054, 9.671, 19.564], [1.82, 6.305, 17.014], [8.168, 6.232, 15.649], [5.128, 7.78, 19.133], [1.16, 0.958, 22.848], [2.961, 9.819, 17.83], [7.88, 0.97, 21.468], [8.765, 7.784, 18.444], [9.259, 9.891, 19.524], [6.412, 0.965, 22.862], [7.725, 6.296, 17.7], [3.752, 6.203, 21.757], [8.092, 1.026, 15.171], [2.305, 9.705, 23.276], [6.531, 9.535, 19.116], [5.114, 6.207, 23.239], [6.578, 6.162, 19.392], [2.307, 6.202, 23.276], [9.501, 1.264, 17.432], [7.56, 6.219, 23.29], [2.309, 2.704, 23.275], [4.055, 6.062, 19.675], [5.164, 4.462, 21.274], [1.162, 7.956, 22.853], [5.16, 0.96, 21.276], [1.161, 4.455, 22.852], [2.83, 2.63, 18.016], [1.404, 2.621, 19.492], [5.117, 2.714, 23.231], [6.653, 2.898, 19.551], [8.166, 2.901, 17.923], [10.632, 8.227, 19.094], [1.728, 0.983, 17.547], [5.681, 0.951, 19.208], [4.299, 3.985, 17.263], [10.816, 4.378, 19.22], [10.407, 0.97, 21.265], [4.037, 2.797, 19.634], [10.412, 7.964, 21.269], [5.164, 7.955, 21.28], [10.364, 9.719, 23.223], [6.411, 4.465, 22.864], [8.998, 6.218, 21.757], [1.378, 9.766, 19.366], [7.882, 7.967, 21.472], [7.56, 2.716, 23.284], [7.557, 9.716, 23.281], [1.036, 8.327, 17.196], [5.389, 4.449, 19.204], [4.27, 1.02, 17.739], [2.634, 0.955, 21.46], [10.366, 6.213, 23.23], [9.0, 4.933, 18.583], [8.996, 2.719, 21.753], [3.75, 9.706, 21.759], [3.46, 7.74, 17.83], [4.568, 7.571, 15.842], [3.111, 6.282, 15.6], [10.409, 4.467, 21.268], [2.638, 7.954, 21.467], [7.882, 4.472, 21.473], [2.634, 4.455, 21.462], [9.397, 2.653, 19.572], [10.368, 2.715, 23.225], [6.413, 7.962, 22.866], [3.75, 2.707, 21.754], [5.854, 9.298, 12.625], [1.688, 4.339, 17.672], [5.563, 0.494, 13.818], [2.36, 5.82, 11.9], [1.789, 8.699, 14.701], [10.208, 9.972, 15.571], [6.946, 6.189, 13.803], [7.99, 9.324, 18.473], [4.198, 10.367, 10.843], [6.009, 0.364, 15.943], [7.896, 9.705, 16.91], [5.98, 7.33, 17.254], [9.296, 4.967, 13.766], [0.753, 8.961, 15.758], [6.654, 4.377, 17.339], [5.805, 7.949, 14.305], [5.637, 2.091, 13.903], [8.567, 1.995, 14.087]]}, "notes_on_the_results": {"known_limit": "Where our DFT code holds a lanthanide's 4f shell in the core, it uses pslibrary's PAW files with an added f projector. That projector was set by agreement with VASP, so a repeat in VASP isn't wholly independent. "}, "run_times": ["melt and quench of 2 cells with the learned potential PET-MAD, 64 runs (162 atoms): 2,083 to 5,245 s each on 4 vCPUs (AMD EPYC, Intel Xeon).", "r²SCAN relaxation in our DFT code, 128 runs (162 atoms): 116 to 1,040 s each on 16 vCPUs (AMD EPYC, Intel Xeon).", "HSE06 single point in our DFT code, 4 runs (162 atoms): 441 to 1,067 s each on 16 vCPUs (AMD EPYC, Intel Xeon)."]}